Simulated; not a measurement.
{"formula": "Li2CaMgCl6", "space_group": "R3", "property": "relaxed structure and formation energy", "method": {"name": "r²SCAN", "program": "dft", "known_error": "On oxides and halides in our tests, it missed measured formation enthalpies by 0.07 eV per atom and volumes by 1% on average. Its competing phases and elements may have used any of our builds. Put on one zero, their energies agreed within 0.13 meV per atom in nine of ten, but about one magnetic run in fifty ended in another state."}, "notes": ["A learned potential took the relaxation's first steps, and DFT finished it. No distortion of lower symmetry was looked for, except any that an order of spins or orbitals brings, so the crystal may be unstable against one.", "The hull is built from a list of measured and predicted phases of these elements, in the same method. Most of those were relaxed by a learned potential and then loosely by DFT, which in a few left the potential's cell as it was.", "A label such as Li1 counts that element's sites, in the structure's order.", "The formation energy is relative to bcc Li, fcc Ca, hcp Mg and Cl₂ molecules.", "Our list of phases has no other structure of this formula, so none was compared.", "The gap of a halide in r²SCAN is typically 25 to 35% too narrow, by our tests."], "structure": {"cell": {"a": 6.478, "c": 17.856}, "sites": [["Li", "3a", 0, 0, 0], ["Li", "3a", 0, 0, 0.4962], ["Ca", "3a", 0, 0, 0.1964], ["Mg", "3a", 0, 0, 0.6923], ["Cl", "9b", 0.0107, 0.3384, 0.7633], ["Cl", "9b", 0.0204, 0.7081, 0.6023]], "relaxed_in": "r²SCAN", "before_relaxation": {"source": "a calculated one from the Alexandria database", "space_group": "R3", "cell": {"a": 6.544, "c": 17.962}, "sites": [["Li", "3a", 0, 0, 0], ["Li", "3a", 0, 0, 0.4968], ["Ca", "3a", 0, 0, 0.1973], ["Mg", "3a", 0, 0, 0.6933], ["Cl", "9b", 0.0118, 0.3389, 0.764], ["Cl", "9b", 0.0192, 0.7083, 0.6029]]}}, "values": {"formation_energy_eV_per_atom": -2.279, "energy_above_hull_meV_per_atom": 24, "cohesive_energy_eV_per_atom": 3.75, "band_gap_eV": 6.48, "gap_is_direct": false, "least_direct_gap_eV": 6.53, "density_g_per_cm3": 2.23, "volume_Å3_per_atom": 21.63, "magnetic_order": "none", "dimensions_of_bonding": 3, "is_polar": true, "nearest_neighbours_Å": {"Li–Cl": 2.46, "Mg–Cl": 2.5, "Ca–Cl": 2.69}, "neighbours": {"Li1": "6 Cl (3 at 2.46 and 3 at 2.72 Å) [LiCl₆ octahedron, uneven bonds, angles 83 to 100°]", "Li2": "6 Cl (3 at 2.51 and 3 at 2.73 Å) [LiCl₆ octahedron, angles 77 to 100°]", "Ca": "6 Cl (3 at 2.69 and 3 at 2.76 Å) [CaCl₆ octahedron, angles 83 to 99°]", "Mg": "6 Cl (3 at 2.50 and 3 at 2.54 Å) [MgCl₆ octahedron, angles 84 to 97°]", "Cl1": "1 Mg at 2.50 Å, 2 Li at 2.51 and 2.72 Å and 1 Ca at 2.76 Å", "Cl2": "2 Li at 2.46 and 2.73 Å, 1 Mg at 2.54 Å and 1 Ca at 2.69 Å"}, "shortest_distances_of_other_pairs_Å": {"Li–Mg": 3.5, "Li–Ca": 3.51}, "lowest_mixture_of_other_formulas": [{"formula": "Li2MgCl4", "space_group": "Imma", "share_of_atoms": 0.7, "formation_energy_eV_per_atom": -2.116, "structure_is_from": "the Materials Project"}, {"formula": "CaCl2", "space_group": "Pbcn", "share_of_atoms": 0.3, "formation_energy_eV_per_atom": -2.74, "structure_is_from": "the Materials Project"}], "energy_above_that_mixture_meV_per_atom": 24}, "notes_on_the_results": {"notes": ["Through its 6 Cl, Li1 shares a face with 1 Ca, edges with 3 Mg, and corners with 6 Li (Li–Cl–Li 130 to 137°) and 3 Ca. Through its 6 Cl, Li2 shares a face with 1 Mg, edges with 3 Ca, and corners with 6 Li (Li–Cl–Li 130 to 137°) and 3 Mg. Through its 6 Cl, Ca shares a face with 1 Li, edges with 3 Li, and corners with 3 Li and 6 Mg. Through its 6 Cl, Mg shares a face with 1 Li, edges with 3 Li, and corners with 3 Li and 6 Ca.", "No moments survive from a start with parallel spins.", "The band gap is indirect, from Γ to the zone-boundary point k = (0, 0.5, 1). The least direct gap lies at Γ. Here k is in the reciprocal axes of the conventional cell."]}, "run_times": {"relaxation_and_ground_state": ["The learned potential PET-MAD, first guess at the structure, which DFT may not use (10 atoms): 11 s on 4 vCPUs (AMD EPYC).", "r²SCAN single point, 2 runs (10 atoms): 9 s (50 k-points, spin-polarised) and 14 s (6×6×6 k-mesh) on 4 vCPUs (Intel Xeon).", "r²SCAN relaxation (10 atoms, 50 k-points, 4 steps): 9 s on 4 vCPUs (Intel Xeon).", "r²SCAN single point with band energies, 2 runs (10 atoms, 50 k-points): 7 s (bands at 10 k-points) and 15 s (bands at 68 k-points) on 4 vCPUs (Intel Xeon).", "Together these used 4.3 vCPU-minutes."]}}